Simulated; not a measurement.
{"reaction": "[TaO(OH)₃(H₂O)₂] + NCS⁻ + H⁺ ⇌ [Ta(NCS)(OH)₄(H₂O)] + H₂O", "what": "Exchange of hydroxide, oxide or water for NCS⁻, and a proton, to give Ta(V) with 1 × thiocyanate, at a net charge of 0", "ligand": {"name": "thiocyanate", "as_a_neutral_molecule": "HNCS", "SMILES_without_its_movable_protons,_and_with_its_donors_numbered": "[S-:1]C#[N:2]"}, "about": "An equilibrium in water at 25 °C and infinite dilution, of the sort that decides what wet etches, cleans and polishes dissolve and keep in solution. A complex here has one central atom, and is given in its lowest form found, with whatever number of bound waters that has. Ions and ligands are crossed to fill series, so many of these species would really precipitate, polymerise or react further, or form too slowly to be seen, and none of that is considered.", "series": ["Exchange of hydroxide, oxide or water for NCS⁻, and a proton, to give M(V) with 1 × thiocyanate, at a net charge of 0", "Exchange of hydroxide, oxide or water for L, with a charge of −1, and a proton, to give Ta(V) with 1 × L, at a net charge of 0", "Exchange of hydroxide, oxide or water for NCS⁻, and a proton, to give Ta(V) with n × thiocyanate, at a net charge of 0", "Exchange of hydroxide, oxide or water for NCS⁻, and a proton, to give Ta(V) with 1 × thiocyanate, at a net charge of q"], "method": {"solvent": "There are two models of the water, both inside a continuum. The fuller one gives each solute 12 explicit outer waters, beyond any that are bound to its centre. The other has no outer waters. The continuum has no hydrogen bonds, and hydrates small or highly charged ions too weakly, so without outer waters a reaction that neutralises charge is often too favourable by many powers of ten.", "structures": "The learned potential OrbMol-v2, with a cheap continuum and corrections from DFT, searched the number of bound waters, the donors, the protons' places, the shape and the conformation. The lowest forms were then relaxed in B3LYP-D4 by PySCF, in C-PCM water with SMD's radii, with def2-SVP on H to F, def2-TZVP on heavier atoms (less the main groups' f functions), and diffuse functions on N, chalcogens and halogens. They were ranked by their free energy in ωB97M-V, the main method, less 8 kJ/mol for each bound water, which is our estimate of its gain from outer waters. The lowest was given outer waters, as were any close second and any likely form with one or two more bound waters, which may last only among outer ones. The lowest of those was then taken, by that method and the potential's vibrations, or by DFT's own where those were in doubt. It's used in every method. The model with no outer waters uses the form from which that cluster was begun, which needn't be its own lowest. Except under its clusters, a species is described below as it is with no outer waters.", "outer_waters": "The learned potential searched about 250 arrangements of the outer waters on that form, and B3LYP-D4 relaxed the whole of the likeliest cluster in which the solute keeps its protons and ligands. Its vibrations are from one-sided differences of DFT's forces, less the potential's estimate of their anharmonic error. A solute X has the chemical potential of X(H₂O)₁₂, less that of (H₂O)₁₂ at a twelfth of the liquid's concentration. One minimum so stands for the liquid's many arrangements. Bound waters may come off as it relaxes, which leaves more than 12 outer ones, and those further ones are subtracted at water's own chemical potential. The solute's conformation isn't searched again among the waters, so it may keep an inner hydrogen bond that they would really open. A free ligand, or an ion with only water's ligands, usually has the mean of two or three independent searches. Any CCSD(T) value with outer waters is ωB97M-V's, plus what CCSD(T) changes in the reaction without them, in which each proton is for this counted as H₃O⁺ less H₂O. There is none if a species has another form among the waters.", "free_energies": "All methods share the terms for nuclear motion: a rigid rotor with B3LYP-D4's unscaled harmonic vibrations, from differences of its forces, with Grimme's free-rotor entropy for modes under about 100 cm⁻¹. Small imaginary wavenumbers, which waters' nearly free turns often give, count as real. The terms include the spin's multiplicity and the symmetry number, which for a complex and its clusters is that of its donors on the nearest ideal polyhedron, halved if it's chiral and its ligand isn't. A linear complex has the whole molecule's, if that is larger. Other forms, conformers and orbital degeneracy aren't counted. Solutes are at 1 mol/L, and water is the pure liquid.", "stand_ins": "So it searched again, with a closed-shell element standing in for the centre, for the outer waters of [TaO(OH)₃(H₂O)₂], and for the outer waters of [Ta(NCS)(OH)₄(H₂O)]. DFT relaxed both results with the real element, and the second was taken if it was clearly lower or a new form.", "energies": "Final energies are single points by PySCF, in the def2-TZVPD basis with density fitting, in SMD's continuum of water at 25 °C, with SMD18's radii for Br and I and at least 2 Å for each metal. Elements past Kr have def2's scalar-relativistic core potentials, and there is no other relativity, no spin–orbit coupling and no counterpoise correction. The second continuum is C-PCM, with 1.2 times the van der Waals radii (1.32 Å for H, and at least 2.4 Å for metals) and no surface tensions. The values in a vacuum are on the same structures. There most ions with two or more negative charges don't bind their last electrons, which only the basis holds in. CCSD(T) is a composite estimate of its basis limit in a vacuum, with ωB97M-V's solvation energy added: Hartree–Fock in quadruple zeta, MP2's correlation extrapolated from triple and quadruple zeta (both by PySCF), and Psi4's DLPNO-CCSD(T) less its local MP2 in triple zeta, with its normal cut-offs, but for a tight one on pairs and looser ones on triples. The bases are jun-cc-pV(n+d)Z for H, B to F and Al to Cl, cc-pwCVnZ for the d block, and aug-cc-pwCVnZ less its highest diffuse shell for the heavier p block, with core potentials from Cu on. The d block's outer cores and the heavier p block's d shells are correlated, and other cores are frozen. On 14 small reactions of ours, the local approximation was 0.014 eV (0.6% of their mean size) from canonical CCSD(T) on average, and at most 0.04 eV (3%), and bound every complex a little too weakly. The local approximation can err more for a metal's oxo ions than for other species. On seven such reactions it was within 0.04 eV of canonical CCSD(T) for four, and off by 1.0, 2.2 and 2.3 powers of ten for the rest, the last being for HMnO₄'s pKa with no outer waters, which it puts at −2.0 against the canonical −4.3 (about 50% off).", "water": "With outer waters, a water molecule's chemical potential is the step from (H₂O)₁₂ to (H₂O)₁₃, by the means of about 16 searches of each. Without them, it's that of one molecule in the continuum, at 55.34 mol/L.", "protons": "With outer waters, the proton's chemical potential is calculated, as the step from (H₂O)₁₂ to H⁺(H₂O)₁₂. Without them it isn't calculated: its hydration free energy is −1112.5 kJ/mol, which Tissandier and colleagues derived from measurements (as given by Kelly, Cramer and Truhlar, J. Phys. Chem. B 111, 408).", "properties": "Charges, spins and Wiberg's bond orders are of ωB97M-V's orbitals in SMD, in intrinsic atomic orbitals that are built on the free atoms' Hartree–Fock orbitals. The frontier levels are that calculation's too, where the lowest empty one is often a diffuse state, and the dipole is about the centre of mass.", "tests": "Of 464 species that were searched again with twice the starts, 13 came out over 14 kJ/mol lower with outer waters, which is 2.5 powers of ten in a constant, and 13 as much higher. The largest fall was 25 kJ/mol. Of 925 searches of outer waters on ions that had several, 1 ended over 25 kJ/mol above their middle one, or the lower of two. Such a stray is left out, but wouldn't be noticed in a complex with a ligand, which nearly always has only one. In 189 reactions with no outer waters, ωB97M-V/def2-QZVPPD was 2.9 kJ/mol from the main method on average (4.2% of their free energies' mean size). In 189 reactions with no outer waters, ωB97M-V by Psi4 was 0.9 kJ/mol from the main method on average (1.3% of their free energies' mean size).", "runs": "The runs below include those on rival forms, whose warnings needn't apply to the forms that are used."}, "results": [{"model": "with 12 outer waters", "equation": "[TaO(OH)₃(H₂O)₂] + NCS⁻ + H⁺ ⇌ [Ta(NCS)(OH)₄(H₂O)] + H₂O", "known_error": "We found too few measured constants of this sort to check it. As a rough guide, this is the check of our binding constants. Against 553 binding constants that were measured, or follow from measured constants, ωB97M-V's values with 12 outer waters were 2.5 powers of ten off on average (50% of their mean size), with a mean error of +1.8.", "scatter": "Independent searches of one solute's outer waters scatter by about 6 kJ/mol, which here is a standard deviation of about 1.4 in the value.", "log₁₀ K of exchange": {"ωB97M-V": 6.1, "PBE0-D3(BJ)": 6.5, "r²SCAN-D4": 6.1}}, {"model": "with no outer waters", "equation": "[TaO(OH)₃(H₂O)₂] + NCS⁻ + H⁺ ⇌ [Ta(NCS)(OH)₄(H₂O)] + H₂O", "known_error": "We found too few measured constants of this sort to check it. As a rough guide, this is the check of our binding constants. Against 553 binding constants that were measured, or follow from measured constants, ωB97M-V's values with no outer waters were 9.3 powers of ten off on average (185% of their mean size), with a mean error of +9.3.", "log₁₀ K of exchange": {"ωB97M-V": 6.2, "PBE0-D3(BJ)": 10.4, "r²SCAN-D4": 9.5, "LC-ωPBE-D3(BJ)": 10.0}, "in_another_continuum": {"ωB97M-V in C-PCM": 6.7}}], "free_energy's_parts_kJ_per_mol": {"ωB97M-V energy in a vacuum": -1514.8, "ωB97M-V SMD solvation": 312.7, "the protons' cited hydration": 1112.5, "B3LYP-D4 nuclear motion, with spin and symmetry": 54.1, "total with no outer waters": -35.4, "ωB97M-V change to the model with outer waters": 0.6, "total with 12 outer waters": -34.8}, "species": [{"species": "[TaO(OH)₃(H₂O)₂]", "spin": "singlet", "coordination_number": 6, "shape": "distorted octahedral", "opposite_each_other": ["H₂O and O", "H₂O and OH", "OH and OH"], "bonds_to_the_centre": [{"donor": "O", "B3LYP-D4_lengths_Å": [1.771], "ωB97M-V_bond_orders": [1.7]}, {"donor": "OH", "B3LYP-D4_lengths_Å": [1.96, 1.98, 1.981], "ωB97M-V_bond_orders": [0.83, 0.78, 0.77]}, {"donor": "H₂O", "B3LYP-D4_lengths_Å": [2.268, 2.445], "ωB97M-V_bond_orders": [0.3, 0.19]}], "ωB97M-V_charges_e": {"Ta": 1.89, "OH, on average": -0.46, "H₂O, on average": 0.16, "O": -0.81}, "most_positive_proton": {"on": "O", "ωB97M-V_charge_e": 0.441, "B3LYP-D4_bond_length_Å": 0.971}, "ωB97M-V_levels_eV": {"highest filled": -10.552, "lowest empty": 0.612}, "ωB97M-V_dipole_D": 18.75, "ωB97M-V_SMD_solvation_energy_kJ_per_mol": -246.6, "CCSD_T1_diagnostic": 0.0189, "B3LYP-D4_zero_point_energy_kJ_per_mol": 237.2, "symmetry_number": 1, "searched": {"relaxations by the learned potential": 264, "constitutions ranked by DFT": 14, "forms that DFT began to relax": 7}, "other_forms": [{"form": "[Ta(OH)₅(H₂O)]", "spin": "singlet", "shape": "octahedral", "donors": {"OH": 5, "H₂O": 1}, "free_energy_above_it_with_no_outer_waters_kJ_per_mol": {"ωB97M-V": -6.3, "PBE0-D3(BJ)": -4.6, "r²SCAN-D4": -7.1, "LC-ωPBE-D3(BJ)": -8.1}}, {"form": "[Ta(OH)₅]", "spin": "singlet", "shape": "trigonal bipyramidal", "donors": {"OH": 5}, "free_energy_above_it_with_no_outer_waters_kJ_per_mol": {"ωB97M-V": 4.1, "PBE0-D3(BJ)": -0.4, "r²SCAN-D4": 3.8, "LC-ωPBE-D3(BJ)": -0.5}}], "forms_compared_with_outer_waters": {"about": "Each is from its own search, and as DFT left it. Their free energies are by ωB97M-V and the learned potential's vibrations, and are unsure by about 10 kJ/mol. ", "forms": [{"form": "[TaO(OH)₃(H₂O)₂]", "spin": "singlet", "shape": "octahedral", "donors": {"OH": 3, "H₂O": 2, "O": 1}, "free_energy_kJ_per_mol": 0}, {"form": "[Ta(OH)₅(H₂O)]", "spin": "singlet", "shape": "octahedral", "donors": {"OH": 5, "H₂O": 1}, "free_energy_kJ_per_mol": 1}]}, "its_clusters_with_outer_waters": [{"hydrogen_bonds_given_to_the_outer_waters": 6, "hydrogen_bonds_taken_from_them": 4, "ωB97M-V_charge_on_them_e": 0.1, "B3LYP-D4_bonds_to_the_centre_Å": {"O": [1.796], "OH": [1.96, 1.962, 2.007], "H₂O": [2.196, 2.381]}, "ωB97M-V_chemical_potential_less_that_with_no_outer_waters_kJ_per_mol": -24.8}, {"hydrogen_bonds_given_to_the_outer_waters": 7, "hydrogen_bonds_taken_from_them": 6, "ωB97M-V_charge_on_them_e": 0.1, "B3LYP-D4_bonds_to_the_centre_Å": {"O": [1.787], "OH": [1.928, 1.988, 2.009], "H₂O": [2.242, 2.423]}, "ωB97M-V_chemical_potential_less_that_with_no_outer_waters_kJ_per_mol": -14.5}]}, {"species": "NCS⁻", "spin": "singlet", "ωB97M-V_most_negative_donor's_charge_e": -0.61, "ωB97M-V_levels_eV": {"highest filled": -8.146, "lowest empty": 1.09}, "ωB97M-V_dipole_D": 2.58, "ωB97M-V_SMD_solvation_energy_kJ_per_mol": -224.2, "CCSD_T1_diagnostic": 0.0158, "B3LYP-D4_zero_point_energy_kJ_per_mol": 22.8, "symmetry_number": 1, "searched": {"relaxations by the learned potential": 88, "constitutions ranked by DFT": 1, "forms that DFT began to relax": 1}, "its_clusters_with_outer_waters": [{"hydrogen_bonds_given_to_the_outer_waters": 0, "hydrogen_bonds_taken_from_them": 6, "ωB97M-V_charge_on_them_e": -0.23, "ωB97M-V_chemical_potential_less_that_with_no_outer_waters_kJ_per_mol": -6.0}, {"hydrogen_bonds_given_to_the_outer_waters": 0, "hydrogen_bonds_taken_from_them": 4, "ωB97M-V_charge_on_them_e": -0.2, "ωB97M-V_chemical_potential_less_that_with_no_outer_waters_kJ_per_mol": -6.0}, {"hydrogen_bonds_given_to_the_outer_waters": 0, "hydrogen_bonds_taken_from_them": 4, "ωB97M-V_charge_on_them_e": -0.2, "ωB97M-V_chemical_potential_less_that_with_no_outer_waters_kJ_per_mol": -1.1}]}, {"species": "[Ta(NCS)(OH)₄(H₂O)]", "spin": "singlet", "coordination_number": 6, "shape": "distorted octahedral", "opposite_each_other": ["H₂O and OH", "N of NCS and OH", "OH and OH"], "bonds_to_the_centre": [{"donor": "N of NCS", "B3LYP-D4_lengths_Å": [2.156], "ωB97M-V_bond_orders": [0.49]}, {"donor": "OH", "B3LYP-D4_lengths_Å": [1.913, 1.932, 1.941, 1.942], "ωB97M-V_bond_orders": [0.99, 0.91, 0.9, 0.89]}, {"donor": "H₂O", "B3LYP-D4_lengths_Å": [2.289], "ωB97M-V_bond_orders": [0.28]}], "ωB97M-V_charges_e": {"Ta": 1.96, "NCS": -0.65, "OH, on average": -0.37, "H₂O": 0.19}, "most_positive_proton": {"on": "O", "ωB97M-V_charge_e": 0.443, "B3LYP-D4_bond_length_Å": 0.972}, "ωB97M-V_levels_eV": {"highest filled": -8.915, "lowest empty": 0.588}, "ωB97M-V_dipole_D": 9.65, "ωB97M-V_SMD_solvation_energy_kJ_per_mol": -127.2, "CCSD_T1_diagnostic": 0.0187, "B3LYP-D4_zero_point_energy_kJ_per_mol": 225.5, "symmetry_number": 1, "searched": {"relaxations by the learned potential": 176, "constitutions ranked by DFT": 23, "forms that DFT began to relax": 9}, "B3LYP-D4_harmonic_wavenumbers_cm⁻¹": "39 47 113 128 143 176 182 198 205 208 216 241 252 284 300 312 313 326 394 452 487 496 510 520 538 600 624 636 662 693 895 1570 2116 3737 3792 3815 3820 3828 3831", "B3LYP-D4_atoms_Å": "Ta 0.000 0.000 0.000; S 2.936 -3.948 -0.512; C 1.962 -2.685 -0.299; N 1.243 -1.756 -0.139; O -0.890 -0.496 1.619; O 1.614 0.766 0.760; O -1.133 -1.014 -1.207; O 1.074 0.523 -1.954; O -0.902 1.691 -0.242; H -0.573 -0.254 2.504; H 2.512 0.406 0.761; H -0.914 -1.788 -1.744; H 1.670 1.290 -1.932; H 0.523 0.621 -2.749; H -0.766 2.346 -0.943", "its_clusters_with_outer_waters": [{"hydrogen_bonds_given_to_the_outer_waters": 6, "hydrogen_bonds_taken_from_them": 5, "ωB97M-V_charge_on_them_e": 0.21, "B3LYP-D4_bonds_to_the_centre_Å": {"N of NCS": [2.177], "OH": [1.889, 1.923, 1.943, 1.98], "H₂O": [2.285]}, "ωB97M-V_chemical_potential_less_that_with_no_outer_waters_kJ_per_mol": -25.4}], "the_first_cluster's_B3LYP-D4_atoms_Å": "Ta 0.000 0.000 0.000; S 3.598 -3.294 0.530; C 2.297 -2.338 0.543; N 1.360 -1.617 0.523; O -0.865 0.097 1.677; O 1.597 1.084 0.443; O -1.068 -1.439 -0.751; O 1.086 -0.204 -2.000; O -0.940 1.474 -0.802; H -0.911 0.905 2.281; H 2.528 0.757 0.398; H -0.784 -2.347 -1.041; H 1.926 0.308 -2.148; H 0.526 -0.052 -2.813; H -0.727 1.985 -1.631; O 1.934 3.229 -1.367; H 1.729 2.574 -0.663; H 1.162 3.180 -1.971; O 1.629 2.880 2.511; H 1.788 3.756 2.127; H 1.638 2.259 1.742; O 2.038 -2.781 -2.704; H 1.768 -1.874 -2.440; H 2.760 -3.009 -2.096; O 4.219 0.320 0.092; H 4.350 -0.641 0.130; H 4.122 0.530 -0.864; O -0.224 -3.862 -1.577; H 0.603 -3.582 -2.042; H -0.791 -4.238 -2.268; O -0.293 2.808 -3.016; H -0.350 2.034 -3.618; H -0.995 3.445 -3.292; O -2.642 -0.783 -2.910; H -2.155 -0.992 -2.075; H -3.301 -0.118 -2.659; O -2.234 4.653 -3.628; H -2.110 5.096 -4.482; H -3.124 4.270 -3.681; O -2.275 3.304 0.788; H -1.812 2.670 0.189; H -1.980 4.180 0.499; O -0.484 0.287 -4.114; H -0.288 -0.135 -4.964; H -1.341 -0.102 -3.792; O 3.373 1.183 -2.388; H 3.734 1.270 -3.282; H 2.986 2.065 -2.145; O -1.017 2.333 3.056; H -0.081 2.630 2.952; H -1.501 2.799 2.332"}], "run_times": ["a search by a learned potential (OrbMol-v2, with a cheap continuum), with single points by B3LYP-D4 in C-PCM water in PySCF, 3 runs (3 to 14 atoms): 18 to 81 s each on 8 vCPUs (AMD EPYC, Intel Xeon).", "relaxation of the likeliest forms by B3LYP-D4 in C-PCM water, in PySCF, 2 runs (14 to 18 atoms): 387 to 744 s each on 8 vCPUs (AMD EPYC).", "a search by a learned potential (OrbMol-v2, with a cheap continuum), with single points and forces by B3LYP-D4 in C-PCM water in PySCF, 2 runs (18 to 20 atoms): 181 to 488 s each on 8 vCPUs (AMD EPYC).", "relaxation of the likeliest forms by B3LYP-D4 in C-PCM water, in PySCF, 3 runs (3 to 11 atoms): 17 to 43 s each on 4 vCPUs (AMD EPYC, Intel Xeon).", "vibrations by B3LYP-D4 in C-PCM water, in PySCF, 3 runs (3 to 11 atoms): 5 to 230 s each on 4 vCPUs (AMD EPYC, Intel Xeon).", "def2-TZVPD single points in PySCF, in four functionals in SMD water, and in ωB97M-V also in C-PCM and a vacuum, 9 runs (3 to 18 atoms): 11 to 559 s each on 4 vCPUs (AMD EPYC).", "vibrations by B3LYP-D4 in C-PCM water, in PySCF, 3 runs (14 to 15 atoms): 143 to 302 s each on 16 vCPUs (AMD EPYC).", "a search for forms with more bound waters by a learned potential (OrbMol-v2, with a cheap continuum), with single points by B3LYP-D4 in C-PCM water in PySCF, 2 runs (17 to 18 atoms): 41 to 47 s each on 8 vCPUs (AMD EPYC).", "a search of outer waters by a learned potential (OrbMol-v2, with a cheap continuum), 8 runs (39 to 51 atoms): 402 to 1,056 s each on 32 vCPUs (AMD EPYC, Intel Xeon).", "relaxation with outer waters by B3LYP-D4 in C-PCM water, in PySCF, 13 runs (39 to 51 atoms): 302 to 2,400 s each on 16 vCPUs (AMD EPYC, Intel Xeon).", "a search of outer waters by a learned potential (OrbMol-v2, with a cheap continuum), with a closed-shell stand-in for the centre, 5 runs (50 to 51 atoms): 758 to 1,269 s each on 32 vCPUs (AMD EPYC, Intel Xeon).", "def2-TZVPD single points in PySCF, in three functionals in SMD water, 5 runs (50 to 51 atoms): 920 to 1,204 s each on 16 vCPUs (AMD EPYC, Intel Xeon).", "vibrations with outer waters by B3LYP-D4 in C-PCM water, in PySCF, 9 runs (39 to 51 atoms): 837 to 2,136 s each on 32 vCPUs (AMD EPYC, Intel Xeon).", "def2-TZVPD single points in PySCF, in three functionals in SMD water, 3 runs (39 atoms): 801 to 912 s each on 8 vCPUs (AMD EPYC)."]}